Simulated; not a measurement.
{"formula": "Lu2CuO4", "space_group": "I4/mmm", "property": "magnetic ground state among collinear orders", "method": {"name": "r²SCAN+U (U = 3 eV on Cu)", "program": "dft", "known_error": "It can choose the wrong order, or give one to a crystal that really has none, and on three antiferromagnets of divalent Cu in our tests, r²SCAN with a U made the strongest coupling 1.3 to 1.9 times the measured one. Its competing phases and elements may have used one too. Put on one zero, their energies agreed within 0.13 meV per atom in nine of ten, but about one magnetic run in fifty ended in another state."}, "notes": ["The moments are spins alone, and a site's is that within a sphere whose radius is about 0.4 of its atom's shortest bond.", "In our tests on ten oxides and oxychlorides of divalent Cu, the gap in r²SCAN with a U missed measured ones by 0.4 eV on average, and was from 1.0 too narrow to 0.4 too wide."], "caution": "Some of these results are doubtful; see the notes after them.", "values": {"magnetic_order": "antiferromagnetic", "kind_of_order_is_decided_in_this_method": true, "net_moment_μB_per_formula_unit": 0.0, "site_moments_μB": {"Cu": [0.57, -0.57]}, "list_of_orders": [{"order": "the ground state's order (spins opposed in all of the Cu–Cu pairs at 3.81 Å and half at 6.28 Å)", "energy_meV_per_magnetic_atom": -184}, {"order": "spins opposed in half of the Cu–Cu pairs at 3.81 Å and half at 6.28 Å", "energy_meV_per_magnetic_atom": -71}, {"order": "no moments", "energy_meV_per_magnetic_atom": -15.2}, {"order": "parallel spins (0.4 μB on Cu)", "energy_meV_per_magnetic_atom": 0}]}, "structure": {"cell": {"a": 3.807, "c": 11.34}, "sites": [["Lu", "4e", 0, 0, 0.3481], ["Cu", "2a", 0, 0, 0], ["O", "4c", 0, 0.5, 0], ["O", "4d", 0, 0.5, 0.25]], "relaxed_in": "r²SCAN+U (U = 3 eV on Cu)", "starting_structure": "a calculated one from the Alexandria database"}, "ground_state": {"method": "r²SCAN+U", "program": "dft", "energy_above_hull_meV_per_atom": 84}, "notes_on_the_results": {"notes": ["By their coarse meshes of k-points, the list's energies can be several meV off.", "Spins are opposed in all of the Cu–Cu pairs at 3.81 Å and in none at 5.38 Å. The spins form alternating (110) layers, 2.7 Å apart. The pairs that O bridges at over 140° are Cu–O–Cu at 3.81 Å (180°), all opposed.", "This is the lowest state found from five collinear starts. The list's distances and energies, per Cu, are from rougher runs with fewer k-points, on the structure relaxed from parallel spins. With the full k-points, and relaxed only where that promised a gain, this state lies 176 meV per Cu below parallel spins. Relaxing this order promised next to no gain, so its structure is the one to which the parallel start relaxed. The list leaves out further states, from 0.0 up. In the list, the states at −15.2 and 0 are metals.", "The electrons with a U may settle in several states, and this is the lowest that a search found in this cell."]}}